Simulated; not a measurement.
{"formula": "V6NiRu", "space_group": "Pm-3", "property": "plasma frequency and Fermi velocity", "method": {"name": "r²SCAN", "program": "The DFT code and BoltzTraP2 26.3.1", "known_error": "In our tests on 28 metals, its plasma frequencies missed the measured ones by 13% in the median and were mostly too high, most of all in the magnets Fe and FeSn, at 1.7 and 2.6 times the measured."}, "notes": ["BoltzTraP2 interpolated the bands from 295 irreducible k-points. The sums over the Fermi surface are at 300 K, without spin–orbit coupling. The plasma frequency is Drude's, unscreened. All electrons are taken to have one mean free path λ, which isn't calculated. Correlations that make electrons heavier are left out."], "values": {"plasma_frequency_eV": 3.24, "rms_fermi_velocity_1e5_m_per_s": 2.83, "resistivity_times_mean_free_path_1e-16_ohm_m2": 14.1}, "structure": {"cell": {"a": 4.694}, "sites": [["V", "6f", 0.2481, 0, 0.5], ["Ni", "1a", 0, 0, 0], ["Ru", "1b", 0.5, 0.5, 0.5]], "relaxed_in": "r²SCAN", "starting_structure": "a calculated one, made by putting other elements into a structure from the Materials Project or the Crystallography Open Database and relaxing it with the learned potential PET-OMat"}, "ground_state": {"method": "r²SCAN", "program": "dft", "energy_above_hull_meV_per_atom": 24, "magnetic_order": "none"}, "notes_on_the_results": {"notes": ["On their own k-mesh, these sums have 0.65 states per eV and atom at the Fermi level."]}, "run_times": {"this_property": ["r²SCAN single point with band energies, 2 runs (8 atoms, 432 k-points): 9 s (bands at 48 k-points) and 11 s (bands at 121 k-points) on 4 vCPUs (AMD EPYC).", "r²SCAN single point with band energies, 3 runs (8 atoms, 432 k-points): from 9 s to 10 s (both of those: bands at 320 k-points) on 16 vCPUs (AMD EPYC), summing to 28 s.", "BoltzTraP2, band interpolation and Boltzmann transport, 3 runs (8 atoms): from 4 s (6 bands, 48 irreducible k-points) to 7 s (7 bands, 295 irreducible k-points) on 4 vCPUs (Intel Xeon), summing to 15 s.", "Together these used 9.8 vCPU-minutes."]}}